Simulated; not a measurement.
{"formula": "In2NpBr4Cl2", "space_group": "C2/m", "property": "Mössbauer parameters", "of": {"nucleus": "237Np"}, "method": {"name": "r²SCAN", "program": "dft", "known_error": "In our tests its isomer shifts missed 6 measured ones by 6 mm/s on average, of a range of 92."}, "notes": ["The parameters are for atoms at rest. They are calculated with harder PAW data than usual. Velocities are for the γ ray of 59.54 keV. They are calculated without the U, on the structure and in the magnetic order that r²SCAN+U gave. The coupling is eQVzz, for the ground level's tabulated quadrupole moment Q of +3886 mb (Stone, IAEA, INDC(NDS)-0833, 2021).", "The isomer shift is against NpAl₂, from the density at the nucleus by a straight line that is fitted to the measured shifts of 6 sites. So few sites, of which only one is in a metal, make the known error itself unsure. The one of Np(VI) was missed by 16 mm/s when it was left out of the fit. We haven't compared this nucleus's calculated couplings with measured ones.", "Spin–orbit coupling is left out, which can move the gradients at and beside In and Np. In our tests it moved some heavy elements' by next to nothing, and Bi's in Bi₂Se₃ by over half.", "The gradients are those of the magnetic state, whose order, uneven filling of the orbitals or slight distortion can give a site a gradient or an asymmetry that the structure's symmetry forbids.", "The remaining notes are on the crystal's structure and ground state.", "The ground state's moments on neptunium are the spins alone, without the orbital moments that spin–orbit coupling brings. The real moments on neptunium, and their order, may be quite different, or they may vanish.", "r²SCAN+U can choose the wrong magnetic order, or give one to a crystal that really has none."], "caution": "The crystal's structure or ground state is in some doubt; see the notes after the results.", "structure": {"cell": {"a": 12.825, "b": 7.688, "c": 6.521, "beta": 99.7}, "sites": [["In", "4i", 0.2985, 0, 0.7579], ["Np", "2a", 0, 0, 0], ["Br", "8j", 0.1083, 0.2519, 0.8117], ["Cl", "4i", 0.1536, 0, 0.3124]], "relaxed_in": "r²SCAN+U (U = 1 eV on Np)", "starting_structure": "a calculated one from the Alexandria database"}, "values": {"sites": {"Np": {"isomer_shift_mm_per_s": -3, "quadrupole_coupling_mm_per_s": null}}}, "ground_state": {"method": "r²SCAN+U", "program": "dft", "energy_above_hull_meV_per_atom": 135, "magnetic_order": "ferromagnetic", "kind_of_order_is_decided_in_this_method": false}, "notes_on_the_results": {"notes": ["At Np the calculation gives a quadrupole coupling eQVzz of −28.74 mm/s, from Vzz = −14.7 towards a neighbouring Cl and η = 0.55, with Vzz in 10²¹ V/m².", "No quadrupole coupling is given as a value, since the f shell may be partly filled, and this calculation can't be relied on for which of its orbitals are filled.", "No hyperfine field is given, since at Np it usually comes mostly from the 5f electrons' orbital moment, which needs spin–orbit coupling.", "The remaining notes are on the crystal's structure and ground state.", "The magnetic order is undecided, since the lowest states are too close to rank with confidence.", "The gap depends on the order: in r²SCAN+U and on the same k-points, another state, with opposed spins and no net moment, has a gap that is 0.11 eV wider.", "The electrons with a U may settle in several states, and this is the lowest that a search found in this cell."]}, "run_times": {"this_property": ["r²SCAN single point (9 atoms, 30 k-points, spin-polarised): 47 s on 4 vCPUs (Intel Xeon).", "r²SCAN single point (9 atoms, 135 k-points, spin-polarised): 23 s on 16 vCPUs (Intel Xeon).", "r²SCAN single point with electric field gradients (9 atoms, 135 k-points, spin-polarised, 800 eV cutoff): 1.7 min on 16 vCPUs (Intel Xeon).", "Together these used 37 vCPU-minutes."]}}